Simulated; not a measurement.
{"formula": "CrNi2", "space_group": "Immm", "property": "altermagnetism and spin splitting", "method": {"name": "r²SCAN", "program": "dft", "known_error": "Its classing of a given order agreed with a second analysis for all 137 antiferromagnets in our tests, so it is as sure as the calculated order and structure."}, "notes": ["In the calculated order, spins are opposed in all of the Cr–Cr pairs at 2.49 Å and in none at 3.58 Å. The real crystal's pattern can be another.", "The remaining notes are on the crystal's structure and ground state.", "r²SCAN puts the magnetic metals Cr, Fe and Co too low in energy beside many of their compounds, so one that has been made can seem unstable, most of all where that element is among its competing phases.", "r²SCAN can give a metal moments that are too large, or that the real one lacks, and can choose the wrong order."], "caution": "The crystal's structure or ground state is in some doubt; see the notes after the results.", "structure": {"cell": {"a": 2.492, "b": 3.576, "c": 7.476}, "sites": [["Cr", "2a", 0, 0, 0], ["Ni", "4i", 0, 0, 0.3308]], "relaxed_in": "r²SCAN", "starting_structure": "a calculated one from the Alexandria database"}, "values": {"is_altermagnet": false, "largest_spin_moment_within_a_sphere_μB": 2.39}, "ground_state": {"method": "r²SCAN", "program": "dft", "energy_above_hull_meV_per_atom": 12, "magnetic_order": "antiferromagnetic"}, "notes_on_the_results": {"notes": ["It isn't an altermagnet, since a translation takes one spin's atoms to the other's, which makes the two spins' bands the same at every k-point. None of the orders that were searched is one.", "The remaining notes are on the crystal's structure and ground state.", "Learned potentials relaxed some other structures of this formula and put them higher, and DFT didn't calculate them, so one may still be lower.", "In its magnetic order, a distortion shifts atoms by up to 0.01 Å, which is averaged out in the structure that is given."]}}